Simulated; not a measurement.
{"material": "amorphous SiO₂/largely crystalline HfO₂ with an oxide layer of 50% Ge and 50% Ti", "family": "dipole layers between amorphous silica and largely crystalline hafnia", "design": {"dopant": "Ge", "codopant": "Ti", "share": 50}, "added_cations_1e14_per_cm2": {"Ge": 3.63, "Ti": 3.63}, "method": "Learned potentials made this structure. NEP89 quenched the two films, and PET-MAD relaxed them, and then, with every mass set to 25 u, melted the middle of the stack at 5000 K, held it at 3200 K for 4.5 ps, cooled it to 1400 K in 9 ps and then to 100 K, and relaxed it. r²SCAN at 500 eV (PAW, Γ point, dipole correction) then relaxed it for up to 12 steps, towards 0.12 eV/Å. Atoms tagged 0 stayed where the potentials put them, and those tagged 2 moved as one body. The undoped stacks' and crystalline oxides' values were calculated beforehand in the DFT code, with the same PAW files. A threshold shift is the vacuum step of a blank, which is the same stack with a layer of HfO₂, less this stack's.", "check_against_measurements": "This method missed its check: for six elements, differences between mean shifts were 0.32 V off, where 0.25 was allowed and predicting no change gives 0.44. That supports a large change's direction, and not its size. The other quantities are unchecked. No measured shift was compared for Ge. Measured with Ti alone, in other stacks: about +0.25 V for 1 nm of its oxide (Maeng et al., Applied Physics Letters 96, 082905, 2010).", "limits": "There is no silicon channel, gate metal or fixed charge, and the layer was put at the interface by hand. The potentials have no explicit long-range electrostatics. PET-MAD's energies favour large dipoles more than r²SCAN's do, so it probably exaggerates differences between layers. The slab's free faces can set its gap. The melt's height is fixed by an assumed volume for each oxide, which the added thickness mostly repeats.", "note": "This is one small glass. Its step scatters from glass to glass by 0.6 to 1.2 V, depending on the layer, so only the mean of many is a prediction. A state's shares are as the DFT code divides it among the atoms, and another division would give other shares.", "zero_of_the_shifts": "The blank only adds HfO₂ to HfO₂, which should shift nothing, yet its vacuum step lies 0.26 ± 0.05 V from that of the stack with no layer, for an unknown cause. So the zero of these shifts is unsure by about that much, and those from the blank were mostly more negative than the measured ones. This layer's mean shift is negative from the blank and positive from the stack with no layer, so the calculation doesn't show which way it moves a threshold.", "threshold_shift_of_all_cells_V": {"mean": -0.12, "standard_error": 0.07, "cells": 124, "mean_from_the_stack_with_no_layer": 0.134}, "r2SCAN": {"vacuum_step_hafnia_less_silica_eV": -2.216, "slab_gap_eV": 3.436, "highest_filled_state_shares": {"O": 0.95, "Si": 0.02, "Hf": 0.03, "Ti": 0.0, "Ge": 0.0}, "lowest_empty_state_shares": {"O": 0.22, "Si": 0.0, "Hf": 0.06, "Ti": 0.71, "Ge": 0.01}, "threshold_shift_V": 0.358, "largest_force_left_eV_per_angstrom": 0.095, "dopants": {"Ge": {"effective_coordination_number": 4.37, "oxygen_bond_angstrom": 1.794, "share_of_its_oxygens_on_Si": 0.06, "share_of_its_oxygens_on_Hf": 0.94}, "Ti": {"effective_coordination_number": 4.45, "oxygen_bond_angstrom": 1.871, "share_of_its_oxygens_on_Si": 0.21, "share_of_its_oxygens_on_Hf": 0.74}}, "Si_O_Si_bridges": 44, "oxygens_on_one_Si": 8, "O_O_bonds": 0}, "structure_from_the_learned_potentials": {"cell_angstrom": [10.5, 10.5, 29.0], "elements": "O O Si O Si O O O O O Si Si O O O O O O O Si O O Si O O O O O Si O O O O Si O Si O Si O O Si O O O Si O O O Si O Si Si Si Si Si O O O O O O O O O Si Si Si Si O Si O Si Hf O O O Hf Hf O O O O O O Hf Hf O O O O O O O O O O O O O O O Hf Hf O O Hf Hf O O Hf Hf O O O Hf O O Hf Hf Hf O Hf O O O O O Hf O O Hf Hf O Hf O O O O Hf Hf O O Hf Hf O O Ti O O Ge O Ge O O Ge Ge O O O Ti O Ti Ti O O O O O", "tags": "000100110111100000111011001101010000010101100100101111111100111110000000112212212121222121111221222222112111122221221122112121122211211112121112111111111111111111111111", "positions_angstrom": [[3.497, 2.172, 6.226], [4.709, 10.22, 8.553], [0.591, 2.062, 8.588], [7.334, 2.517, 9.09], [2.102, 1.363, 6.236], [1.678, 7.81, 5.128], [0.798, 2.1, 10.18], [3.078, 3.313, 10.743], [9.574, 1.588, 8.244], [8.603, 0.865, 10.61], [6.927, 3.963, 9.622], [8.589, 4.466, 11.94], [5.698, 4.002, 10.68], [1.025, 2.388, 5.571], [9.637, 4.157, 6.319], [4.038, 8.484, 5.78], [7.383, 0.137, 8.195], [5.687, 0.768, 6.386], [4.885, 8.143, 10.665], [4.186, 4.446, 11.068], [0.152, 6.114, 10.106], [10.448, 8.305, 8.861], [4.557, 1.01, 9.543], [8.267, 4.524, 10.349], [1.365, 6.654, 7.509], [8.922, 6.267, 7.94], [8.246, 7.329, 10.156], [2.36, 7.876, 9.789], [2.509, 8.99, 5.886], [7.79, 5.822, 12.5], [2.26, 10.498, 5.361], [3.066, 0.844, 10.12], [4.19, 7.248, 8.157], [8.236, 1.189, 9.063], [9.948, 6.637, 5.593], [6.011, 10.142, 7.527], [7.526, 5.428, 5.899], [3.878, 7.283, 9.739], [5.747, 3.474, 6.301], [4.964, 9.885, 12.71], [4.978, 2.168, 6.84], [8.193, 2.976, 12.399], [8.09, 4.719, 15.529], [4.911, 2.234, 8.484], [9.001, 5.64, 6.448], [7.02, 8.313, 12.23], [5.216, 6.1, 6.261], [1.629, 1.094, 7.784], [0.903, 0.598, 13.302], [0.963, 3.523, 7.948], [5.389, 8.403, 12.207], [9.551, 6.972, 9.245], [5.642, 0.848, 12.496], [2.23, 1.963, 10.926], [8.162, 7.292, 11.778], [3.804, 5.75, 10.208], [4.75, 7.27, 13.123], [1.952, 1.485, 12.427], [6.573, 4.87, 8.354], [2.074, 9.091, 7.439], [9.726, 7.567, 12.204], [5.496, 1.148, 10.87], [10.137, 4.721, 12.35], [7.223, 0.674, 12.816], [8.513, 1.38, 12.164], [6.244, 4.941, 6.747], [4.938, 7.596, 6.789], [1.471, 7.997, 8.434], [6.199, 8.6, 7.061], [1.042, 6.544, 5.91], [1.518, 5.007, 5.626], [0.704, 3.779, 6.346], [0.79, 8.064, 14.704], [6.041, 7.105, 18.722], [6.355, 6.507, 22.057], [9.855, 3.984, 21.867], [6.171, 3.679, 19.74], [8.104, 5.392, 22.349], [8.1, 9.271, 23.803], [8.863, 2.517, 18.556], [6.354, 3.983, 21.865], [10.417, 9.493, 15.695], [2.854, 6.507, 22.058], [1.179, 1.217, 14.836], [4.604, 5.393, 22.349], [1.103, 0.144, 22.335], [8.107, 6.832, 23.869], [4.373, 7.308, 17.006], [9.853, 1.264, 22.049], [1.17, 2.698, 19.709], [6.824, 4.547, 18.101], [5.044, 2.0, 13.484], [8.747, 1.642, 15.995], [4.602, 9.272, 23.806], [4.604, 6.831, 23.872], [8.299, 0.057, 20.295], [6.351, 9.235, 21.853], [4.602, 4.018, 23.818], [9.854, 6.51, 22.047], [4.602, 1.576, 23.863], [9.854, 9.238, 21.851], [6.355, 7.982, 23.439], [8.01, 6.29, 18.804], [2.82, 3.731, 14.864], [2.854, 9.233, 21.852], [3.662, 5.996, 14.053], [1.201, 6.446, 18.339], [0.945, 2.432, 17.041], [6.008, 2.427, 16.323], [1.103, 5.392, 22.348], [9.854, 7.98, 23.434], [1.105, 4.018, 23.82], [1.103, 1.576, 23.866], [6.556, 1.809, 19.045], [2.854, 7.981, 23.44], [2.853, 1.259, 22.047], [4.36, 2.784, 19.094], [4.977, 1.021, 17.85], [9.854, 2.726, 23.447], [6.353, 2.725, 23.445], [6.618, 7.756, 15.174], [10.036, 3.797, 19.742], [8.102, 4.018, 23.821], [9.551, 10.371, 18.238], [2.852, 3.983, 21.864], [4.186, 0.024, 19.434], [2.976, 5.205, 18.215], [4.602, 0.143, 22.333], [1.099, 6.831, 23.869], [6.353, 1.259, 22.051], [6.313, 8.387, 16.988], [2.761, 3.805, 19.758], [8.103, 1.576, 23.867], [10.333, 0.714, 16.552], [5.081, 4.799, 15.036], [0.975, 10.407, 20.271], [1.148, 5.209, 20.208], [1.102, 9.271, 23.805], [2.529, 9.408, 19.562], [8.103, 0.146, 22.334], [4.693, 5.194, 20.109], [9.58, 6.987, 14.658], [7.776, 3.221, 16.698], [2.854, 2.725, 23.443], [1.251, 7.022, 16.523], [9.884, 5.341, 18.369], [9.812, 9.232, 19.877], [4.79, 9.793, 16.549], [8.123, 7.225, 17.043], [2.103, 2.458, 15.785], [9.885, 1.019, 12.909], [8.04, 0.786, 18.746], [4.004, 4.745, 12.615], [1.119, 9.533, 13.291], [4.343, 6.427, 18.689], [3.351, 8.727, 16.461], [2.918, 8.148, 14.91], [0.676, 8.136, 19.243], [8.623, 7.858, 19.791], [4.727, 3.058, 15.0], [1.754, 6.492, 13.241], [8.033, 6.534, 15.258], [0.466, 6.265, 11.916], [3.664, 1.837, 16.346], [8.069, 4.812, 20.273], [3.085, 7.457, 19.348], [6.864, 10.288, 17.745], [2.314, 9.632, 17.533]]}, "structure_after_r2SCAN": {"cell_angstrom": [10.5, 10.5, 29.0], "elements": "O O Si O Si O O O O O Si Si O O O O O O O Si O O Si O O O O O Si O O O O Si O Si O Si O O Si O O O Si O O O Si O Si Si Si Si Si O O O O O O O O O Si Si Si Si O Si O Si Hf O O O Hf Hf O O O O O O Hf Hf O O O O O O O O O O O O O O O Hf Hf O O Hf Hf O O Hf Hf O O O Hf O O Hf Hf Hf O Hf O O O O O Hf O O Hf Hf O Hf O O O O Hf Hf O O Hf Hf O O Ti O O Ge O Ge O O Ge Ge O O O Ti O Ti Ti O O O O O", "tags": "000100110111100000111011001101010000010101100100101111111100111110000000112212212121222121111221222222112111122221221122112121122211211112121112111111111111111111111111", "positions_angstrom": [[3.497, 2.172, 6.226], [4.709, 10.22, 8.553], [0.591, 2.062, 8.588], [7.319, 2.499, 9.104], [2.102, 1.363, 6.236], [1.678, 7.81, 5.128], [0.794, 2.089, 10.18], [3.058, 3.265, 10.821], [9.574, 1.588, 8.244], [8.594, 0.813, 10.598], [6.908, 3.947, 9.612], [8.585, 4.382, 11.916], [5.676, 3.99, 10.666], [1.025, 2.388, 5.571], [9.637, 4.157, 6.319], [4.038, 8.484, 5.78], [7.383, 0.137, 8.195], [5.687, 0.768, 6.386], [4.914, 8.048, 10.661], [4.165, 4.413, 11.076], [0.159, 6.076, 10.062], [10.448, 8.305, 8.861], [4.553, 1.006, 9.537], [8.258, 4.487, 10.336], [1.365, 6.654, 7.509], [8.922, 6.267, 7.94], [8.28, 7.296, 10.191], [2.363, 7.87, 9.788], [2.509, 8.99, 5.886], [7.786, 5.723, 12.493], [2.26, 10.498, 5.361], [3.062, 0.824, 10.106], [4.19, 7.248, 8.157], [8.236, 1.189, 9.063], [9.948, 6.637, 5.593], [6.011, 10.142, 7.527], [7.526, 5.428, 5.899], [3.865, 7.241, 9.734], [5.747, 3.474, 6.301], [4.963, 9.818, 12.677], [4.978, 2.168, 6.84], [8.202, 2.897, 12.381], [7.971, 4.514, 15.483], [4.911, 2.234, 8.484], [9.001, 5.64, 6.448], [7.031, 8.215, 12.267], [5.216, 6.1, 6.261], [1.629, 1.094, 7.784], [0.866, 0.425, 13.254], [0.963, 3.523, 7.948], [5.397, 8.332, 12.203], [9.561, 6.966, 9.236], [5.619, 0.792, 12.483], [2.212, 1.904, 10.939], [8.176, 7.2, 11.806], [3.733, 5.707, 10.215], [4.722, 7.235, 13.139], [1.91, 1.345, 12.41], [6.573, 4.87, 8.354], [2.074, 9.091, 7.439], [9.754, 7.418, 12.254], [5.485, 1.13, 10.87], [10.143, 4.626, 12.292], [7.198, 0.617, 12.813], [8.495, 1.299, 12.153], [6.244, 4.941, 6.747], [4.938, 7.596, 6.789], [1.471, 7.997, 8.434], [6.199, 8.6, 7.061], [1.042, 6.544, 5.91], [1.518, 5.007, 5.626], [0.704, 3.779, 6.346], [0.678, 7.888, 14.612], [5.93, 6.921, 18.678], [6.25, 6.336, 22.022], [9.75, 3.813, 21.832], [6.068, 3.517, 19.708], [7.999, 5.221, 22.314], [7.995, 9.1, 23.767], [8.764, 2.355, 18.562], [6.249, 3.812, 21.83], [10.266, 9.307, 15.581], [2.749, 6.335, 22.023], [1.146, 0.968, 14.814], [4.498, 5.222, 22.314], [0.998, -0.027, 22.299], [8.002, 6.661, 23.834], [4.244, 7.189, 16.978], [9.748, 1.092, 22.014], [1.072, 2.555, 19.66], [6.734, 4.373, 18.078], [4.988, 1.918, 13.477], [8.605, 1.433, 16.033], [4.496, 9.101, 23.771], [4.499, 6.66, 23.837], [8.211, -0.101, 20.254], [6.246, 9.064, 21.818], [4.497, 3.847, 23.783], [9.749, 6.338, 22.012], [4.497, 1.405, 23.828], [9.749, 9.067, 21.816], [6.25, 7.81, 23.404], [7.908, 6.141, 18.779], [2.705, 3.524, 14.796], [2.749, 9.062, 21.817], [3.643, 5.951, 14.056], [1.085, 6.291, 18.281], [0.789, 2.258, 16.965], [5.888, 2.277, 16.308], [0.998, 5.221, 22.312], [9.749, 7.809, 23.399], [1.0, 3.847, 23.784], [0.998, 1.404, 23.83], [6.458, 1.65, 19.003], [2.749, 7.81, 23.404], [2.748, 1.088, 22.012], [4.256, 2.624, 19.069], [4.879, 0.872, 17.821], [9.749, 2.554, 23.412], [6.248, 2.554, 23.41], [6.511, 7.564, 15.156], [9.933, 3.643, 19.705], [7.997, 3.847, 23.786], [9.462, 10.193, 18.196], [2.747, 3.811, 21.828], [4.077, -0.139, 19.405], [2.874, 5.058, 18.16], [4.497, -0.028, 22.298], [0.994, 6.66, 23.834], [6.248, 1.088, 22.016], [6.194, 8.224, 16.94], [2.657, 3.655, 19.72], [7.998, 1.405, 23.832], [10.223, 0.501, 16.486], [4.922, 4.697, 15.135], [0.864, 10.24, 20.241], [1.049, 5.054, 20.167], [0.997, 9.1, 23.77], [2.422, 9.245, 19.526], [7.998, -0.025, 22.298], [4.581, 5.034, 20.076], [9.49, 6.759, 14.677], [7.657, 3.051, 16.686], [2.748, 2.554, 23.408], [1.138, 6.888, 16.477], [9.775, 5.186, 18.332], [9.715, 9.081, 19.837], [4.678, 9.653, 16.519], [8.013, 7.064, 17.022], [1.986, 2.27, 15.741], [9.849, 0.889, 12.906], [7.949, 0.623, 18.693], [4.044, 4.716, 12.633], [1.063, 9.358, 13.201], [4.228, 6.269, 18.643], [3.227, 8.615, 16.431], [2.8, 8.033, 14.882], [0.583, 7.988, 19.178], [8.536, 7.689, 19.764], [4.604, 2.947, 15.006], [1.738, 6.353, 13.231], [7.933, 6.34, 15.256], [0.501, 6.141, 11.86], [3.549, 1.71, 16.356], [7.963, 4.661, 20.244], [2.997, 7.31, 19.328], [6.763, 10.117, 17.722], [2.175, 9.507, 17.496]]}, "run_times": ["melt and quench of 2 cells with the learned potential PET-MAD, 64 runs (168 atoms): 2,103 to 5,665 s each on 4 vCPUs (AMD EPYC, Intel Xeon).", "r²SCAN relaxation, 126 runs (168 atoms): 106 to 608 s each on 16 vCPUs (AMD EPYC, Intel Xeon).", "HSE06 single point, 4 runs (168 atoms): 455 to 755 s each on 16 vCPUs (AMD EPYC)."]}